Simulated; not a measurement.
{"step": "AlH3Cl* → AlH2Cl* + H*", "face": "Ni₂Al₃(10-11)", "about": "Part of a network of reactions for the thermal atomic layer deposition of Ni2Al3 on itself. The slab was cut from the crystal at rev-vdW-DF2's lattice (a = 4.023, c = 4.895 Å), and is 8.5 Å thick, with its lowest 56% of atoms held and Al outermost. In rev-vdW-DF2 it had the lowest surface energy of 27 endings of 9 low-index faces that aren't polar, each in its smallest cell, at chemical potentials midway between those of the film's equilibria with its two neighbouring solids. In rev-vdW-DF2's tests of this slab with Cl, CO and an adatom, a finer k-mesh than the energies' moved an energy of adsorption by up to 0.01 eV (0.9%), a wider cell (where the site was the same) by 0.01 eV (0.9%), and more held layers by 0.04 eV (2.9%), where the percentages are of those energies' mean size.", "method": "Plane-wave PAW DFT in our DFT code. rev-vdW-DF2 made the structures and vibrations, from starts that learned potentials proposed, and r²SCAN+rVV10, optB88-vdW and RPBE are single points on those structures. optB88-vdW is close kin to rev-vdW-DF2, so their agreement shows little, and RPBE has no dispersion, so it binds large fragments too weakly. A star marks what is adsorbed. Each fragment is alone in its cell on a clean face, where a film that grows is crowded and rough. Energies are electronic, with no zero-point energy unless they say so. The slab is Al60Ni30, with its lowest 50 atoms held, in a cell of 1.21 nm² by 25 Å, with a dipole correction. Its k-mesh is 2×2 shifted for structures and 3×3 for energies, which are extrapolated from a Gaussian smearing of 0.2 eV. Each energy had a search for lower electronic states. rev-vdW-DF2's also tested for a magnet, and the other methods have spin only where it found one. Wavenumbers are with the slab held still, so by the reduced mass the stretch of a bond to one of its atoms is too low, by up to about half where that atom is much the lighter. Reactants and products are each at their lowest found, and apart, from runs that aren't among those timed here. Atoms count as bonded within 1.22 times the sum of their covalent radii plus 0.1 Å, and hollows of different stacking aren't told apart.", "search": "The learned potential PET-MAD began 18 scans and 40 guesses with the bonds half made, and refined the lowest, which it also tried at 24 other places. Another learned potential climbed from 32 copies of the lowest tops. DFT tried 3 of the lowest paths, and a lower one may exist. Moves between sites and conformers are taken to be faster than the step. One calculator jumped between all these structures, which is the likely cause of any warning on its trajectory's energy.", "known_errors": ["Against 15 barriers of small molecules on Ru, Rh, Ir and NiAl, derived from measurements (three are those of functionals that match molecular beams, one of them RPBE), the mean absolute error was 0.41 eV (46% of the mean size) in rev-vdW-DF2, 0.50 (55%) in r²SCAN+rVV10, 0.35 (39%) in optB88-vdW and 0.16 (18%) in RPBE. On average rev-vdW-DF2 put the 7 from the gas 0.56 eV (77%) too low, the 5 splittings on the surface 0.29 eV (31%) too low and the 3 recombinations 0.28 eV (22%) too high. In rev-vdW-DF2, 29 differences between them of over 0.2 eV (0.87 on average) were 58% off, and 86% had the right sign. So rev-vdW-DF2 missed our pass mark (0.2 eV and 25%, with differences under 50% off and 85% right in sign). RPBE met it. Trends between faces are barely tested. No measured case had a halogen, a precursor or a large ligand, or was on Mo or a silicide.", "In all 26 whole reactions that were checked against tabulated enthalpies (of metal halides, carbonyls and RuO₄), all four methods put the way from the gaseous precursor to the film too far uphill, by a mean 1.6 to 1.9 eV a molecule (47% to 57% of the mean size). Their spread doesn't show this error, and how it's shared among the steps is unknown.", "A random 162 steps were searched again on PET-MAD alone, about three times as hard and from another seed. In rev-vdW-DF2 its top was over 0.1 eV lower (about 14% of a typical barrier) in 24, and that much higher in 11. Only 10 of the lower ones were converged saddles that lead to the products, and those were at most 0.5 eV lower.", "As a test of the program alone, VASP made r²SCAN+rVV10 single points on the same structures for 1099 steps of smaller fragments without spin. Its barriers differed from our DFT code's by a mean 0.004 eV (0.6% of their mean size), and by at most 0.03."], "outcome": "The top is a saddle that was converged on DFT's forces, with a negative curvature along its mode. DFT relaxations from its two sides gave the structures before and after it. Those could stop at 0.05 eV/Å, so either may be a shelf and no true minimum.", "top_above_the_reactants_eV": {"rev-vdW-DF2": 0.4, "r²SCAN+rVV10": 0.56, "optB88-vdW": 0.38, "RPBE": 0.34, "range": "0.22 eV, 52% of their mean size (0.18 eV without RPBE)"}, "reaction_energy_eV": {"rev-vdW-DF2": -0.08, "r²SCAN+rVV10": 0.13, "optB88-vdW": -0.17, "RPBE": -0.02, "range": "0.30 eV, of values near zero (0.30 eV without RPBE)", "signs": "differ"}, "rates": {"about": "By transition-state theory, at kT/h over the highest in free energy of the top and the two sides, with no tunnelling, diffusion or count of equivalent paths. Where two fragments meet, a constant is per site, and is to be multiplied by both coverages. The adsorbate's atoms vibrate harmonically on a rigid slab, with imaginary modes and those under 50 cm⁻¹ raised to that, which understates the entropy of what is loosely bound.", "°C": [200, 300, 400], "forward": {"rev-vdW-DF2_zero_point_change_to_the_top_eV": -0.09, "rev-vdW-DF2_prefactor_over_the_top_at_300_°C_per_s": "2.2e+13", "log10_rate_constant_per_s": {"rev-vdW-DF2": [10.0, 10.7, 11.1], "r²SCAN+rVV10": [8.3, 9.3, 10.0], "optB88-vdW": [10.2, 10.9, 11.3], "RPBE": [10.7, 11.2, 11.6], "range": [2.4, 1.9, 1.6], "range_without_RPBE": [1.9, 1.6, 1.3]}}, "backward": {"rev-vdW-DF2_zero_point_change_to_the_top_eV": -0.01, "rev-vdW-DF2_prefactor_over_the_top_at_300_°C_per_s": "1.1e+13", "log10_rate_constant_per_s": {"rev-vdW-DF2": [8.0, 8.9, 9.5], "r²SCAN+rVV10": [8.6, 9.4, 9.9], "optB88-vdW": [7.3, 8.3, 9.0], "RPBE": [9.3, 10.0, 10.4], "range": [2.0, 1.7, 1.4], "range_without_RPBE": [1.3, 1.1, 0.9]}}}, "in_rev-vdW-DF2": {"apart": {"AlH3Cl*": "Al to 4 Al; H to 1 Al (×3)", "AlH2Cl*": "Al to 2 Al; Cl to 1 Al; H to 1 Al", "H*": "H to 1 Al"}, "along_the_path": {"before": {"eV_against_the_top_on_the_structures_mesh": -0.39, "parting_Al1–H3_Å": 1.84, "bonded": "Al to 4 Al; H to 1 Al (×3)"}, "top": {"eV_against_the_top_on_the_structures_mesh": 0.0, "parting_Al1–H3_Å": 3.14, "bonded": "Al to 4 Al; H to 1 Al (×3)"}, "after": {"eV_against_the_top_on_the_structures_mesh": -0.06, "parting_Al1–H3_Å": 3.57, "bonded": "Al to 4 Al; H to 2 Al; H to 1 Al (×2)"}}, "at_the_top": {"bonds_to_the_slab_Å": {"Al1–Al(s)": [2.65, 2.78, 3.01, 3.06], "H3–Al(s)": [1.7], "H4–Al(s)": [1.76], "H5–Al(s)": [1.73]}, "own_bonds_Å": {"Al1–Cl2": 2.13, "Al1–H4": 1.75, "Al1–H5": 1.76}, "bader_charge_e": -1.8, "bader_charges_e": {"Al1": 1.38, "Cl2": -0.81, "H3": -0.73, "H4": -0.81, "H5": -0.83}, "work_function_eV": {"clean": 3.87, "with_it": 4.69}, "largest_move_of_a_slab_atom_Å": 0.29, "wavenumbers_cm-1": "326i 44 51 120 164 195 502 506 595 663 1048 1160 1332 1403 1431", "structure_Å": "Al1 0.00 0.00 2.08; Cl2 0.02 0.25 4.19; H3 -3.01 0.70 1.52; H4 -1.13 -1.30 1.76; H5 1.32 -1.11 1.70; Al(s) 0.58 1.66 0.10; Al(s) -1.39 -1.89 0.12; Al(s) -2.07 1.03 0.15; Al(s) 1.63 -0.90 0.01"}}, "run_times": ["a search for a fragment's poses with the learned potential PET-MAD (95 atoms): 236 s on 16 vCPUs (AMD EPYC).", "a search for a step's saddles with the learned potential PET-MAD (95 atoms): 940 s on 16 vCPUs (Intel Xeon).", "rev-vdW-DF2 search for a saddle and its ends in our DFT code, with the learned potential PET-MAD choosing the steps (95 atoms): 543 s on 16 vCPUs (AMD EPYC).", "rev-vdW-DF2 relaxation of a slab in our DFT code (90 atoms): 31 s on 16 vCPUs (AMD EPYC).", "rev-vdW-DF2 single point on a slab in our DFT code, with a search for lower electronic states, 3 runs (90 to 95 atoms): 43 to 650 s each on 16 vCPUs (Intel Xeon).", "r²SCAN+rVV10 single point on a slab in our DFT code, with a search for lower electronic states, 2 runs (90 to 95 atoms): 114 to 135 s each on 16 vCPUs (AMD EPYC).", "optB88-vdW single point on a slab in our DFT code, with a search for lower electronic states, 2 runs (90 to 95 atoms): 32 to 68 s each on 16 vCPUs (AMD EPYC, Intel Xeon).", "RPBE single point on a slab in our DFT code, with a search for lower electronic states, 2 runs (90 to 95 atoms): 42 to 75 s each on 16 vCPUs (AMD EPYC, Intel Xeon).", "searches for saddles and their ends with a learned potential, and not DFT (95 atoms): 17 s on one shared H100.", "rev-vdW-DF2 force constants of an adsorbate by finite differences in our DFT code (95 atoms): 441 s on 16 vCPUs (AMD EPYC)."]}